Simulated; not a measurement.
{"step": "Cu(P(CH3)3)(Cp)* → Cu(Cp)* + P(CH3)3*", "abbreviations": {"Cp": "cyclopentadienyl, C5H5"}, "face": "θ-CuAl₂(001)", "about": "Part of a network of reactions for the thermal atomic layer deposition of CuAl2 on itself. The slab was cut from the crystal at rev-vdW-DF2's lattice (a = 6.044, c = 4.870 Å), and is 7.1 Å thick, with its lowest 55% of atoms held and Al outermost. In rev-vdW-DF2 it had the lowest surface energy of 29 endings of 9 low-index faces that aren't polar, each in its smallest cell, at chemical potentials midway between those of the film's equilibria with its two neighbouring solids. In rev-vdW-DF2's tests of this slab with Cl, CO and an adatom, a finer k-mesh than the energies' moved an energy of adsorption by up to 0.07 eV (5.8%), a wider cell (where the site was the same) by 0.02 eV (1.8%), and more held layers by 0.10 eV (8.0%), where the percentages are of those energies' mean size. The film is taken to be this form of the crystal, though it may grow in another, or be amorphous.", "method": "Plane-wave PAW DFT in our DFT code. rev-vdW-DF2 made the structures and vibrations, from starts that learned potentials proposed, and r²SCAN+rVV10, optB88-vdW and RPBE are single points on those structures. optB88-vdW is close kin to rev-vdW-DF2, so their agreement shows little, and RPBE has no dispersion, so it binds large fragments too weakly. A star marks what is adsorbed. Each fragment is alone in its cell on a clean face, where a film that grows is crowded and rough. Energies are electronic, with no zero-point energy unless they say so. The slab is Al80Cu30, with its lowest 60 atoms held, in a cell of 1.83 nm² by 25 Å, with a dipole correction. Its k-mesh is 2×2 shifted for structures and 3×3 for energies, which are extrapolated from a Gaussian smearing of 0.2 eV. Each energy had a search for lower electronic states. rev-vdW-DF2's also tested for a magnet, and the other methods have spin only where it found one. Wavenumbers are with the slab held still, so by the reduced mass the stretch of a bond to one of its atoms is too low, by up to about half where that atom is much the lighter. Reactants and products are each at their lowest found, and apart, from runs that aren't among those timed here. For a metal complex that any cycle doses, a whole silane, H2, O2, O3 and N2O, that is only among the forms in which it lands from the gas. Free molecules and solids were relaxed in rev-vdW-DF2 too, in cells and meshes of their own, and each method has one cutoff for them and the slab. Atoms count as bonded within 1.22 times the sum of their covalent radii plus 0.1 Å, and hollows of different stacking aren't told apart.", "search": "The learned potential PET-MAD began 18 scans and 40 guesses with the bonds half made, and refined the lowest, which it also tried at 24 other places. Another learned potential climbed from 32 copies of the lowest tops. DFT tried 4 of the lowest paths, and a lower one may exist. Moves between sites and conformers are taken to be faster than the step. One calculator jumped between all these structures, which is the likely cause of any warning on its trajectory's energy.", "known_errors": ["Against 15 barriers of small molecules on Ru, Rh, Ir and NiAl, derived from measurements (three are those of functionals that match molecular beams, one of them RPBE), the mean absolute error was 0.41 eV (46% of the mean size) in rev-vdW-DF2, 0.50 (55%) in r²SCAN+rVV10, 0.35 (39%) in optB88-vdW and 0.16 (18%) in RPBE. On average rev-vdW-DF2 put the 7 from the gas 0.56 eV (77%) too low, the 5 splittings on the surface 0.29 eV (31%) too low and the 3 recombinations 0.28 eV (22%) too high. In rev-vdW-DF2, 29 differences between them of over 0.2 eV (0.87 on average) were 58% off, and 86% had the right sign. So rev-vdW-DF2 missed our pass mark (0.2 eV and 25%, with differences under 50% off and 85% right in sign). RPBE met it. Trends between faces are barely tested. No measured case had a halogen, a precursor or a large ligand, or was on Mo or a silicide.", "In all 26 whole reactions that were checked against tabulated enthalpies (of metal halides, carbonyls and RuO₄), all four methods put the way from the gaseous precursor to the film too far uphill, by a mean 1.6 to 1.9 eV a molecule (47% to 57% of the mean size). Their spread doesn't show this error, and how it's shared among the steps is unknown.", "A random 162 steps were searched again on PET-MAD alone, about three times as hard and from another seed. In rev-vdW-DF2 its top was over 0.1 eV lower (about 14% of a typical barrier) in 24, and that much higher in 11. Only 10 of the lower ones were converged saddles that lead to the products, and those were at most 0.5 eV lower.", "As a test of the program alone, VASP made r²SCAN+rVV10 single points on the same structures for 1099 steps of smaller fragments without spin. Its barriers differed from our DFT code's by a mean 0.004 eV (0.6% of their mean size), and by at most 0.03."], "outcome": "The top is a saddle that was converged on DFT's forces, with a negative curvature along its mode. DFT relaxations from its two sides gave the structures before and after it. Those could stop at 0.05 eV/Å, so either may be a shelf and no true minimum.", "top_above_the_reactants_eV": {"rev-vdW-DF2": 0.35, "r²SCAN+rVV10": 0.39, "optB88-vdW": 0.36, "RPBE": 0.41, "range": "0.06 eV, 16% of their mean size (0.04 eV without RPBE)"}, "top_above_the_free_molecule_eV": {"rev-vdW-DF2": -1.41, "r²SCAN+rVV10": -1.39, "optB88-vdW": -1.58, "RPBE": -0.05, "range": "1.53 eV, 138% of their mean size (0.19 eV without RPBE)", "signs": "agree"}, "reaction_energy_eV": {"rev-vdW-DF2": -0.46, "r²SCAN+rVV10": -0.61, "optB88-vdW": -0.39, "RPBE": -0.67, "range": "0.28 eV, 53% of their mean size (0.22 eV without RPBE)", "signs": "agree"}, "rates": {"about": "By transition-state theory, at kT/h over the highest in free energy of the top and the two sides, with no tunnelling, diffusion or count of equivalent paths. Where two fragments meet, a constant is per site, and is to be multiplied by both coverages. The adsorbate's atoms vibrate harmonically on a rigid slab, with imaginary modes and those under 50 cm⁻¹ raised to that, which understates the entropy of what is loosely bound.", "°C": [200, 300, 400], "forward": {"rev-vdW-DF2_zero_point_change_to_the_top_eV": -0.01, "rev-vdW-DF2_prefactor_over_the_top_at_300_°C_per_s": "3.1e+12", "log10_rate_constant_per_s": {"rev-vdW-DF2": [8.8, 9.5, 9.9], "r²SCAN+rVV10": [8.4, 9.1, 9.7], "optB88-vdW": [8.8, 9.5, 9.9], "RPBE": [8.2, 9.0, 9.5], "range": [0.6, 0.5, 0.4], "range_without_RPBE": [0.4, 0.4, 0.2]}}, "backward": {"rev-vdW-DF2_zero_point_change_to_the_top_eV": -0.04, "rev-vdW-DF2_prefactor_over_the_top_at_300_°C_per_s": "9.9e+11", "log10_rate_constant_per_s": {"rev-vdW-DF2": [3.7, 5.2, 6.2], "r²SCAN+rVV10": [1.6, 3.5, 4.7], "optB88-vdW": [4.4, 5.7, 6.7], "RPBE": [0.9, 2.9, 4.2], "range": [3.5, 2.8, 2.5], "range_without_RPBE": [2.8, 2.2, 2.0]}}, "from_the_gas": {"about": "Of an ideal gas that is trapped at every collision, and then either leaves or takes this step, on 15 sites a nm².", "collisions_per_site_and_s_at_10_Pa": [5600.0, 5100.0, 4700.0], "log10_chance_per_collision": {"rev-vdW-DF2": [0.0, 0.0, 0.0], "r²SCAN+rVV10": [0.0, 0.0, 0.0], "optB88-vdW": [0.0, 0.0, 0.0], "RPBE": [-5.4, -5.3, -5.3], "range": [5.4, 5.3, 5.3], "range_without_RPBE": [0.0, 0.0, 0.0]}}}, "in_rev-vdW-DF2": {"apart": {"Cu(P(CH3)3)(Cp)*": "Cu to 3 Al; C to 1 Al", "Cu(Cp)*": "Cu to 3 Al", "P(CH3)3*": "P to 1 Al"}, "along_the_path": {"before": {"eV_against_the_top_on_the_structures_mesh": -0.35, "parting_Cu1–P6_Å": 2.3, "bonded": "Cu to 3 Al; C to 1 Al"}, "top": {"eV_against_the_top_on_the_structures_mesh": 0.0, "parting_Cu1–P6_Å": 2.76, "bonded": "Cu to 3 Al; P to 1 Al; C to 1 Al"}, "after": {"eV_against_the_top_on_the_structures_mesh": -0.54, "parting_Cu1–P6_Å": 4.04, "bonded": "Cu to 3 Al; P to 1 Al"}}, "at_the_top": {"bonds_to_the_slab_Å": {"Cu1–Al(s)": [2.4, 2.42, 2.67], "P6–Al(s)": [2.78], "C17–Al(s)": [2.27]}, "own_bonds_Å": {"Cu1–P6": 2.76, "C2–P6": 1.84, "P6–C7": 1.85, "P6–C11": 1.85, "C15–C17": 1.45, "Cu1–C19": 2.22, "C17–C19": 1.45, "Cu1–C21": 2.18, "C19–C21": 1.42, "C15–C23": 1.38, "C21–C23": 1.44}, "bader_charge_e": -1.34, "bader_charges_e": {"Cu1": -0.7, "C2": -0.52, "P6": 1.28, "C7": -0.49, "C11": -0.5, "C15": -0.07, "C17": -0.4, "C19": -0.13, "C21": -0.14, "C23": -0.05}, "work_function_eV": {"clean": 4.06, "with_it": 3.39}, "largest_move_of_a_slab_atom_Å": 0.51, "wavenumbers_cm-1": "71i 34 42 50 62 88 92 119 121 127 142 149 162 180 188 200 227 247 269 277 319 577 594 623 675 702 703 716 720 772 780 812 814 819 833 861 923 925 929 979 984 1046 1047 1091 1230 1255 1267 1286 1300 1350 1384 1386 1392 1404 1408 1414 1423 1445 2917 2937 2944 3000 3014 3015 3019 3045 3049 3071 3087 3103 3116 3130", "structure_Å": "Cu1 0.00 0.00 1.85; C2 -2.89 -0.17 3.98; H3 -2.18 -1.00 4.05; H4 -3.22 0.14 4.98; H5 -3.76 -0.51 3.40; P6 -2.15 1.25 3.06; C7 -1.00 2.08 4.26; H8 -0.13 1.46 4.51; H9 -0.65 3.01 3.79; H10 -1.54 2.34 5.18; C11 -3.53 2.46 3.19; H12 -3.77 2.62 4.26; H13 -4.41 2.09 2.66; H14 -3.23 3.43 2.75; C15 2.45 -2.21 2.89; H16 3.06 -3.08 2.63; C17 2.83 -0.84 2.63; H18 3.86 -0.49 2.65; C19 1.77 -0.02 3.19; H20 1.88 1.04 3.40; C21 0.77 -0.89 3.69; H22 -0.06 -0.62 4.35; C23 1.19 -2.25 3.46; H24 0.62 -3.14 3.70; Al(s) -0.09 -1.48 -0.03; Al(s) -2.07 0.73 0.33; Al(s) 0.84 1.29 -0.01; Al(s) 2.94 -0.97 0.37"}}, "notes": ["Whatever has over nine atoms other than H is in a wider cell than the rest. Each energy is taken against its own cell's clean slab."], "run_times": ["a search for a fragment's poses with the learned potential PET-MAD (134 atoms): 1,659 s on 16 vCPUs (Intel Xeon).", "a search for a step's saddles with the learned potential PET-MAD (134 atoms): 1,546 s on 16 vCPUs (AMD EPYC).", "rev-vdW-DF2 search for a saddle and its ends in our DFT code, with the learned potential PET-MAD choosing the steps, 2 runs (134 atoms): 956 to 4,723 s each on 16 vCPUs (Intel Xeon).", "rev-vdW-DF2 relaxation of a slab in our DFT code (110 atoms): 31 s on 16 vCPUs (AMD EPYC).", "rev-vdW-DF2 single point on a slab in our DFT code, with a search for lower electronic states, 3 runs (110 to 134 atoms): 31 to 780 s each on 16 vCPUs (AMD EPYC, Intel Xeon).", "r²SCAN+rVV10 single point on a slab in our DFT code, with a search for lower electronic states, 2 runs (110 to 134 atoms): 165 to 219 s each on 16 vCPUs (AMD EPYC).", "optB88-vdW single point on a slab in our DFT code, with a search for lower electronic states, 2 runs (110 to 134 atoms): 66 to 87 s each on 16 vCPUs (AMD EPYC).", "RPBE single point on a slab in our DFT code, with a search for lower electronic states, 2 runs (110 to 134 atoms): 41 to 90 s each on 16 vCPUs (AMD EPYC, Intel Xeon).", "searches for saddles and their ends with a learned potential, and not DFT (134 atoms): 32 s on one shared H100.", "rev-vdW-DF2 force constants of an adsorbate by finite differences in our DFT code, 4 runs (134 atoms): 828 to 1,247 s each on 16 vCPUs (AMD EPYC, Intel Xeon)."]}